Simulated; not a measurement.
{"formula": "Mo2Co3Ir3", "space_group": "Pm", "property": "plasma frequency and Fermi velocity", "method": {"name": "r²SCAN", "program": "The DFT code and BoltzTraP2 26.3.1", "known_error": "In our tests on 28 metals, its plasma frequencies missed the measured ones by 13% in the median and were mostly too high, most of all in the magnets Fe and FeSn, at 1.7 and 2.6 times the measured."}, "notes": ["BoltzTraP2 interpolated the bands from 1920 irreducible k-points. The sums over the Fermi surface are at 300 K, without spin–orbit coupling. The plasma frequency is Drude's, unscreened. All electrons are taken to have one mean free path λ, which isn't calculated. Correlations that make electrons heavier are left out.", "These are the figures of the magnetic order that is given, and can change much with that order.", "The remaining notes are on the crystal's structure and ground state.", "r²SCAN puts the magnetic metals Cr, Fe and Co too low in energy beside many of their compounds, so one that has been made can seem unstable, most of all where that element is among its competing phases.", "r²SCAN can give a metal moments that are too large, or that the real one lacks, and can choose the wrong order."], "values": {"plasma_frequency_eV": 2.54, "rms_fermi_velocity_1e5_m_per_s": 2.43, "resistivity_times_mean_free_path_1e-16_ohm_m2": 21.3, "lowest_plasma_frequency_eV": 2.26, "highest_plasma_frequency_eV": 2.96, "resistivity_times_mean_free_path_along_best_axis_1e-16_ohm_m2": 15.8, "resistivity_times_mean_free_path_along_worst_axis_1e-16_ohm_m2": 27.3}, "structure": {"cell": {"a": 5.317, "b": 4.269, "c": 5.334, "beta": 119.45}, "sites": [["Mo", "1a", 0, 0, 0], ["Mo", "1b", 0.3208, 0.5, 0.6617], ["Co", "1a", 0.4804, 0, 0.9888], ["Co", "1a", 0.9883, 0, 0.4945], ["Co", "1b", 0.3277, 0.5, 0.1524], ["Ir", "1a", 0.483, 0, 0.4821], ["Ir", "1b", 0.8195, 0.5, 0.16], ["Ir", "1b", 0.8372, 0.5, 0.66]], "relaxed_in": "r²SCAN", "starting_structure": "a calculated one from the Open Quantum Materials Database"}, "ground_state": {"method": "r²SCAN", "program": "dft", "energy_above_hull_meV_per_atom": 70, "magnetic_order": "antiferromagnetic"}, "notes_on_the_results": {"notes": ["The plasma frequency is 2.96 eV at 2° from [101], 2.35 at 2° from [10−1] and 2.26 along b, with a root mean square of 2.54. On their own k-mesh, these sums have 0.55 states per eV and atom at the Fermi level.", "The resistivity times λ is 15.8 × 10⁻¹⁶ Ω m² along [101], 24.3 along b and 27.3 along [10−1], with a harmonic mean of 21.3."]}, "run_times": {"this_property": ["r²SCAN single point with band energies, 13 runs (16 atoms, 420 k-points, spin-polarised): from 61 s (bands at 105 k-points) to 2.3 min (bands at 320 k-points) on 16 vCPUs (AMD EPYC), summing to 23 min.", "BoltzTraP2, band interpolation and Boltzmann transport, 4 runs (16 atoms, 22 bands): from 5 s (105 irreducible k-points) to 15 s (1,920 irreducible k-points) on 4 vCPUs (AMD EPYC), summing to 33 s.", "Together these used 6.3 vCPU-hours."]}}